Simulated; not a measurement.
{"formula": "RbBaTaO4", "space_group": "P2_1/m", "property": "orbital make-up of the electronic states", "method": {"name": "r²SCAN+rVV10, with Löwdin's projections of the states", "program": "our DFT code", "known_error": "In our tests on 61 crystals, our DFT code and VASP agreed within 0.05 eV on a centre and 1 point on a share nine times in ten, but another choice of orbitals often changes a share by 10 to 60% of itself, and typically moves a centre by 0.1 eV, or by 0.3 for an early metal's d and 0.7 for a metal's p."}, "notes": ["Our DFT code projects the states on free atoms' orbitals, made orthogonal by Löwdin's method, and our own script averages over energy, so counts and shares are approximate.", "A shell's centre is the mean energy of the middle 80% of its filled states, over all its element's atoms, and its marks are the means around their 10% and 90% points. Its count includes its share of the bonds, so a formally empty shell has one too.", "What a shell has below the lowest energy that is counted, as in the 2s bands of N, O and F, is left out, so its count can be short.", "Energies are from the valence-band top, and states are counted down to −12 eV, or −17 for Rb 4p and Ba 5p. A shell may have gaps between its marks, so its centre is a mean and needn't be a level. Weight in a distant band can pull a mark far out, and the centre too.", "The shares of the highest filled and the lowest empty state are means over any states that are degenerate with them. Those within 0.3 eV can differ, since a flatter band nearby can outweigh that state.", "The empty d shell of Ba is projected on for the shares, and not for the counts.", "The d shell of Ba is wide enough to take in part of the neighbours' states, so its weight in the filled states can be too high.", "These states are calculated without spin–orbit coupling, which would split Ba 5p, Rb 4p and Ta 5d.", "The remaining notes are on the crystal's structure and ground state.", "In a wide-gap oxide of Ti, V, Nb, Ta, Mo or W, the gap in r²SCAN+rVV10 is typically 0 to 15% below the measured edge of absorption, by our tests."], "caution": "Some of these results are doubtful; see the notes after them.", "structure": {"cell": {"a": 6.918, "b": 6.257, "c": 8.109, "beta": 90.04}, "sites": [["Rb", "2e", 0.1098, 0.25, 0.3652], ["Ba", "2e", 0.3108, 0.25, 0.9109], ["Ta", "2e", 0.812, 0.25, 0.8576], ["O", "2e", 0.9336, 0.25, 0.059], ["O", "2e", 1.0053, 0.25, 0.6984], ["O", "4f", 0.3542, 0.5178, 0.1566]], "relaxed_in": "r²SCAN+rVV10", "starting_structure": "a calculated one from the Alexandria database"}, "values": {"filled_shells": {"Rb 4p": {"electrons_per_atom": 6.0, "centre_eV": -8.76, "lower_mark_eV": -8.9, "upper_mark_eV": -8.6}, "Ba 5p": {"electrons_per_atom": 6.0, "centre_eV": -10.05, "lower_mark_eV": -10.2, "upper_mark_eV": -9.2}, "Ta 5d": {"electrons_per_atom": 2.6, "centre_eV": -2.2, "lower_mark_eV": -2.6, "upper_mark_eV": -1.9}, "O 2p": {"electrons_per_atom": 5.0, "centre_eV": -1.21, "lower_mark_eV": -2.4, "upper_mark_eV": -0.2}}, "shares_within_0.3_eV_of_the_valence_band_top_percent": {"O 2p": 96, "Ba 5d": 1, "the rest": 3}, "shares_within_0.3_eV_of_the_conduction_band_bottom_percent": {"Ba 5d": 4, "O 2p": 2, "Ta 5d": 1, "the rest": 93}, "shares_of_the_highest_filled_state_percent": {"O 2p": 97, "Ba 5d": 1, "the rest": 2}, "shares_of_the_lowest_empty_state_percent": {"Ba 5d": 2, "O 2p": 1, "the rest": 96}}, "ground_state": {"method": "r²SCAN+rVV10", "program": "our DFT code", "energy_above_hull_meV_per_atom": 145, "magnetic_order": "none"}, "notes_on_the_results": {"notes": ["The highest energy at which Rb 4p holds most of the states is −8.58 eV, and the next band begins 5.90 eV above that. The highest energy at which Ba 5p holds most of the states is −9.88 eV, and the next band begins 0.90 eV above that.", "The rest of the states lies in shells that aren't named, such as most elements' outer s, or in no orbital, as between the atoms. At the conduction-band bottom it is so large that the named shells are a poor description. Most metals' empty p shells aren't projected on, so their neighbours' counts and shares take in part of that weight."]}, "run_times": {"this_property": ["Our DFT code, r²SCAN+rVV10 single point with density of states, 2 runs (14 atoms, 48 k-points, 504-point k-mesh for the density of states): 25 to 51 s each on 16 vCPUs.", "Of these, the runs added for the analysis of the shells (methods run: r²SCAN+rVV10) used 14 vCPU-minutes.", "Of these, the runs added for the analysis of the band edges (methods run: r²SCAN+rVV10) used 6.7 vCPU-minutes.", "A calculation may also rest on runs that weren't added for it."]}}